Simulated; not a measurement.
{"formula": "Mg(VO)2(PO4)2", "space_group": "C2", "property": "electric field gradients and quadrupole couplings", "method": {"name": "r²SCAN+U (U = 1 eV on V)", "program": "dft", "known_error": "In our tests on 74 crystals, none a known magnet or with a U, 83 quadrupole couplings lay typically 10% from the measured ones, but small ones can be far off, and in four salts with nearly degenerate d orbitals Fe's Mössbauer splittings were mostly 1.6 to 3 times too large."}, "notes": ["The gradients are for atoms at rest. Vzz is the tensor's principal value of largest size. A coupling is the size of eQVzz/h, for the isotope's tabulated quadrupole moment Q (Stone, IAEA, INDC(NDS)-0833, 2021). A site's number counts its element's sites in the structure's order.", "The gradients are those of the magnetic state, whose order, uneven filling of the orbitals or slight distortion can give a site a gradient or an asymmetry that the structure's symmetry forbids. Where it makes a site's atoms differ, the largest is given. An NQR line leaves out the hyperfine field of that order, which would split it.", "The remaining notes are on the crystal's structure and ground state.", "r²SCAN+U can choose the wrong magnetic order, or give one to a crystal that really has none.", "A U can give moments to a compound with one d electron that really has none, as it does the metal SrVO₃, and VO₂, whose ions really pair."], "caution": "The crystal's structure or ground state is in some doubt; see the notes after the results.", "values": {"sites": {"Mg": {"Vzz_1e21_V_per_m2": -0.85, "asymmetry": 0.49, "isotope": "25Mg", "quadrupole_coupling_size_MHz": 4.1, "highest_NQR_line_MHz": 1.18}, "V": {"Vzz_1e21_V_per_m2": 11.3, "asymmetry": 0.14, "Vzz_axis": "towards a neighbouring O", "isotope": "51V", "quadrupole_coupling_size_MHz": 14.2, "highest_NQR_line_MHz": 3.04}, "P": {"Vzz_1e21_V_per_m2": 1.57, "asymmetry": 0.79}, "O1": {"Vzz_1e21_V_per_m2": -0.59, "asymmetry": 0.52, "isotope": "17O", "quadrupole_coupling_size_MHz": 0.365, "highest_NQR_line_MHz": 0.105}, "O2": {"Vzz_1e21_V_per_m2": 9.37, "asymmetry": 0.73, "isotope": "17O", "quadrupole_coupling_size_MHz": 5.8, "highest_NQR_line_MHz": 1.61}, "O3": {"Vzz_1e21_V_per_m2": 9.45, "asymmetry": 0.6, "isotope": "17O", "quadrupole_coupling_size_MHz": 5.85, "highest_NQR_line_MHz": 1.65}, "O4": {"Vzz_1e21_V_per_m2": 9.96, "asymmetry": 0.54, "isotope": "17O", "quadrupole_coupling_size_MHz": 6.17, "highest_NQR_line_MHz": 1.76}, "O5": {"Vzz_1e21_V_per_m2": 9.79, "asymmetry": 0.44, "isotope": "17O", "quadrupole_coupling_size_MHz": 6.06, "highest_NQR_line_MHz": 1.76}}}, "structure": {"cell": {"a": 9.454, "b": 6.238, "c": 6.298, "beta": 94.77}, "sites": [["Mg", "2a", 0, 0, 0], ["V", "4c", 0.2053, 0.7118, 0.7548], ["P", "4c", 0.2445, 0.224, 0.7465], ["O", "4c", 0.1266, 0.1958, 0.1913], ["O", "4c", 0.1438, 0.7368, 0.0571], ["O", "4c", 0.1455, 0.4172, 0.7476], ["O", "4c", 0.15, 0.0219, 0.7655], ["O", "4c", 0.1704, 0.7151, 0.4477]], "relaxed_in": "r²SCAN+U (U = 1 eV on V)", "starting_structure": "a calculated one from the Materials Project"}, "ground_state": {"method": "r²SCAN+U", "program": "dft", "energy_above_hull_meV_per_atom": 60, "magnetic_order": "ferromagnetic", "kind_of_order_is_decided_in_this_method": false}, "notes_on_the_results": {"notes": ["Among the atoms of V, Vzz lies along 2 different directions.", "By Löwdin's projections, V's d orbitals hold 3.19 electrons, and dxy + dx²−y² − (dxz + dyz)/2 − dz² is +0.41, with z along the axis of Vzz. These counts move charge from anions to cations, so they compare only between sites with like neighbours, and to about 0.03 electron. A positive imbalance makes Vzz more positive, but uneven p orbitals, which aren't counted, often outweigh it.", "The remaining notes are on the crystal's structure and ground state.", "The crystal lies 60 meV per atom above another structure of this formula, one built by analogy with a form of NiV₂P₂O₁₀, in space group P2_1/c.", "The magnetic order is undecided, since the lowest states are too close to rank with confidence.", "The gap depends on the order: in r²SCAN+U and on the same k-points, another state, with opposed spins and no net moment, has a gap that is 0.07 eV wider.", "The electrons with a U may settle in several states, and this is the lowest that a search found in this cell."]}, "run_times": {"this_property": ["r²SCAN+U single point with electric field gradients (15 atoms, 216 k-points, spin-polarised): 40 s on 16 vCPUs (Intel Xeon).", "r²SCAN+U single point (15 atoms, 216 k-points, spin-polarised): 30 s on 16 vCPUs (Intel Xeon).", "Together these used 19 vCPU-minutes."]}}